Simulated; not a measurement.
{"formula": "C24H26N2O14Zn2", "space_group": "P-1", "property": "band gap under pressure", "method": {"name": "r²SCAN+rVV10, from cells of slightly less and more volume with the shape and atoms relaxed, at 0 K", "program": "dft", "known_error": "In our tests of r²SCAN on nine mostly stiff crystals without moments, the gap's dE/d ln V was on average 1.0 eV from the measured one and its dE/dP 7 meV per GPa, though a soft crystal's error per GPa can be many times that."}, "notes": ["Its molecules, chains or layers are only weakly bound to one another, so the modulus, and any slope per GPa, is rough.", "The remaining notes are on the crystal's structure and ground state.", "The gap in r²SCAN+rVV10 is typically 20 to 30% too narrow, by our tests."], "caution": "Some of these results are doubtful; see the notes after them.", "values": {"gap_slope_with_pressure_meV_per_GPa": 10.4, "gap_slope_with_log_volume_eV": -0.23, "least_direct_gap_slope_with_log_volume_eV": -0.68, "hydrostatic_bulk_modulus_GPa": 22.2}, "structure": {"cell": {"a": 7.607, "b": 8.282, "c": 10.552, "alpha": 107.93, "beta": 95.73, "gamma": 92.64}, "sites": [["N", "2i", 0.0819, 0.0972, 0.281], ["H", "2i", 0.0599, 1.0087, 0.604], ["H", "2i", 0.1171, 0.7355, 0.4438], ["H", "2i", 0.1209, 0.3817, 0.8656], ["H", "2i", 0.1587, 0.5115, 0.3183], ["H", "2i", 0.1935, 0.2114, 0.8783], ["H", "2i", 0.212, 0.2282, 0.1747], ["H", "2i", 0.2461, 0.7833, 0.7548], ["H", "2i", 0.2979, 0.0339, 0.9716], ["H", "2i", 0.3009, 0.2399, 0.6538], ["H", "2i", 0.3789, 0.1013, 0.5125], ["H", "2i", 0.4201, 0.1033, 0.8852], ["H", "2i", 0.4363, 0.7917, 0.6246], ["H", "2i", 0.4509, 0.7811, 0.8498], ["Zn", "2i", 0.1364, 0.8558, 0.1774], ["C", "2i", 0.0096, 0.8894, 0.6143], ["C", "2i", 0.017, 0.4163, 0.4538], ["C", "2i", 0.0424, 0.7352, 0.5258], ["C", "2i", 0.1073, 0.4014, 0.342], ["C", "2i", 0.1388, 0.2416, 0.26], ["C", "2i", 0.2264, 0.7119, 0.9299], ["C", "2i", 0.3206, 0.7118, 0.8107], ["C", "2i", 0.4154, 0.2172, 0.5977], ["C", "2i", 0.4209, 0.5277, 0.6175], ["C", "2i", 0.4402, 0.8293, 0.3123], ["C", "2i", 0.4611, 0.6627, 0.5697], ["C", "2i", 0.4605, 0.3631, 0.5479], ["O", "2i", 0.1003, 0.2562, 0.8264], ["O", "2i", 0.1749, 0.5831, 0.9547], ["O", "2i", 0.2075, 0.8638, 0.0067], ["O", "2i", 0.2833, 0.7575, 0.2954], ["O", "2i", 0.343, 0.1387, 0.9562], ["O", "2i", 0.3385, 0.5441, 0.73], ["O", "2i", 0.4779, 0.9411, 0.2603]], "relaxed_in": "r²SCAN+rVV10", "starting_structure": "a measured one from the Crystallography Open Database"}, "ground_state": {"method": "r²SCAN+rVV10", "program": "dft", "energy_above_hull_meV_per_atom": 169, "band_gap_eV": 1.63, "magnetic_order": "none"}, "notes_on_the_results": {"notes": ["With 2% less and more volume (steps of 0.02 in ln V), and the shape and atoms relaxed, the pressure changes by +0.48 and −0.41 GPa, which is a bulk modulus of 22.2 GPa. Each 1% of volume changes a by 0.63%, b by 0.23% and c by 0.14%, and the angles too.", "The r²SCAN+rVV10 gap changes by +5 meV when squeezed and by −4 meV when stretched, so dE/d ln V is −0.23 eV and dE/dP is 10.4 meV per GPa.", "The least direct gap changes by +14 meV when squeezed and by −13 meV when stretched, so its dE/d ln V is −0.68 eV and its dE/dP is 30.5 meV per GPa.", "A slope of under 1 eV in the volume is within the method's error, so even its sign is unsure."]}, "run_times": {"this_property": ["r²SCAN+rVV10 relaxation in a fixed cell, 11 runs (68 atoms, 72 k-points): from 38 s (1 step) to 2.5 min (9 steps) on 16 vCPUs (AMD EPYC), summing to 18 min.", "r²SCAN+rVV10 single point with band energies, 3 runs (68 atoms, 18 k-points, bands at 57 k-points): 25 to 31 s each on 16 vCPUs (AMD EPYC), summing to 84 s.", "Together these used 5.2 vCPU-hours."]}}